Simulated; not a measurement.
{"formula": "NaCoVSe3", "space_group": "P2_1/m", "property": "Bader charges", "method": {"name": "r²SCAN, with Bader's analysis of the density", "program": "our DFT code", "known_error": "In our tests on over 100 crystals, our DFT code's and VASP's mean charges of an element differed by 0.01 e in the median, and by about 0.3 e at most, in perchlorates, where our DFT code's match a calculation with all the electrons."}, "notes": ["Sites are numbered by element in the order of the structure's list, and are given only where an element's atoms differ by 0.05 e or more.", "A Bader charge is not an oxidation state: in a salt it's usually smaller, and in an alloy it also counts how the atoms share the space.", "Our own script averages the atoms' charges, and gives any maximum of the density on a bond between two like atoms of a non-metal or metalloid to those atoms.", "Electrons between the atoms, as in an electride, count as an atom's unless the density has a maximum there.", "The remaining notes are on the crystal's structure and ground state.", "Without a U, r²SCAN can turn an insulating sulfide or selenide with moments into a metal, as r²SCAN did GaV₄S₈ in our tests, though most such metals had no gap in HSE06 either.", "r²SCAN can give a metal moments that are too large, or that the real one lacks, and can choose the wrong order."], "values": {"mean_charges_e": {"Na": 0.87, "Co": 0.51, "V": 1.41, "Se": -0.93}, "charges_of_unlike_sites_e": {"Se1": -0.93, "Se2": -0.87, "Se3": -0.98}, "mean_basin_volumes_Å3": {"Na": 9.9, "Co": 12.3, "V": 10.3, "Se": 30.0}}, "structure": {"cell": {"a": 7.782, "b": 3.595, "c": 9.317, "beta": 110.21}, "sites": [["Na", "2e", 0.2558, 0.25, 0.2287], ["Co", "2e", 0.4233, 0.25, 0.8985], ["V", "2e", 0.8107, 0.25, 0.3335], ["Se", "2e", 0.4084, 0.25, 0.6434], ["Se", "2e", 0.7506, 0.25, 0.0462], ["Se", "2e", 0.9422, 0.25, 0.6316]], "relaxed_in": "r²SCAN", "starting_structure": "a calculated one from the Open Quantum Materials Database"}, "ground_state": {"method": "r²SCAN", "program": "our DFT code", "energy_above_hull_meV_per_atom": 24, "magnetic_order": "ferrimagnetic"}, "run_times": {"this_property": ["Our DFT code, r²SCAN single point with Bader charges (12 atoms, 384 k-points, spin-polarised): 17 min on 16 vCPUs (Intel Xeon)."]}}